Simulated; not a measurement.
{"formula": "NaTl2RuF6", "space_group": "Fm-3m", "property": "magnetic ground state among collinear orders", "method": {"name": "r²SCAN", "program": "dft", "known_error": "On insulators without a U in our tests, it told rightly whether a magnet has a net moment or is an antiferromagnet in 124 of 135, missed measured ordered moments by 0.4 μB on average, and gave an order to 9 of 22 that really have none. Its competing phases and elements may have used any of our builds. Put on one zero, their energies agreed within 0.13 meV per atom in nine of ten, but about one magnetic run in fifty ended in another state."}, "notes": ["The moments are spins alone, and a site's is that within a sphere whose radius is about 0.4 of its atom's shortest bond. That holds only a third to three quarters of a 4d or 5d ion's spin.", "The values with spin–orbit coupling rest on a further run, with no atom moved and the spins started along c. All the others leave it out.", "The magnetic orders were compared without spin–orbit coupling, which is strong on Ru, and can change which is lowest."], "caution": "Some of these results are doubtful; see the notes after them.", "structure": {"cell": {"a": 8.513}, "sites": [["Na", "4a", 0, 0, 0], ["Tl", "8c", 0.25, 0.25, 0.25], ["Ru", "4b", 0.5, 0.5, 0.5], ["F", "24e", 0.2645, 0, 0]], "relaxed_in": "r²SCAN", "starting_structure": "a calculated one from the Alexandria database"}, "values": {"magnetic_order": "antiferromagnetic", "kind_of_order_is_decided_in_this_method": false, "net_moment_μB_per_formula_unit": 0.0, "site_moments_μB": {"Ru": [0.63, -0.63], "F": 0.0}, "with_spin_orbit": {"sizes_of_spin_moments_μB": {"Ru": 0.63}}, "without_it_on_the_same_k_points": {"sizes_of_spin_moments_μB": {"Ru": 0.63}}, "list_of_orders_from_another_structure_or_filling": [{"order": "the ground state's order (spins opposed in all of the Ru–Ru pairs at 5.98 Å and half at 6.04 Å)", "energy_meV_per_magnetic_atom": -0.6}, {"order": "spins opposed in half of the Ru–Ru pairs at 5.98 Å and half at 6.04 Å", "energy_meV_per_magnetic_atom": -0.3}, {"order": "spins opposed in none of the Ru–Ru pairs at 5.98 Å and all at 6.04 Å", "energy_meV_per_magnetic_atom": -0.1}, {"order": "parallel spins", "energy_meV_per_magnetic_atom": 0}]}, "ground_state": {"method": "r²SCAN", "program": "dft", "energy_above_hull_meV_per_atom": 0}, "notes_on_the_results": {"notes": ["By their coarse meshes of k-points, the list's energies can be several meV off.", "The runs in the list of orders had another structure, spin state or filling of the orbitals than the ground state, so their energies don't measure the coupling of its spins.", "The lowest orders that were compared lie within 1 meV per magnetic atom of each other, so in this method the crystal would order only below about 10 K, if at all, unless other pairs of spins couple more strongly.", "The magnetic order is undecided, since the lowest states are too close to rank with confidence. One of them has a net moment of 1.0 μB per formula unit, and the values are for another. Spins are opposed in 2/3 of the Ru–Ru pairs at 6.02 Å and in none at 8.51 Å. The spins form alternating (100) layers, 4.3 Å apart.", "This is the lowest state found from 13 collinear starts. The list's distances and energies, per Ru, are from rougher runs with fewer k-points, on one structure close to the final one. With the two compared states relaxed and with the full k-points, this state lies 0.6 meV per Ru below parallel spins. In the rougher runs, an opposed order at −0.6 meV per Ru has a gap in r²SCAN that is 0.08 eV wider than parallel spins'.", "Parallel spins gain 251 meV per Ru on leaving the crystal's symmetry, under which the electrons share a degenerate level's orbitals equally. That comes from filling some of those orbitals rather than others, together with the distortion, and mostly from the filling if the atoms hardly move. The comparison of the orders allows for it.", "A distortion to a lower symmetry strains the crystal by up to 1.3% and shifts atoms by up to 0.02 Å, which is averaged out in the structure that is given. Before that averaging, Ru has 6 F (4 at 1.98 and 2 at 2.05 Å).", "Without a U, the gap in r²SCAN of a compound with moments on an open d shell can be several times too narrow."]}}